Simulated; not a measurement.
{"formula": "Cu2MgSnTe4", "space_group": "P-42m", "property": "lattice thermal conductivity", "of": {"temperature_K": 300}, "method": {"name": "the phonons' Boltzmann equation with three-phonon, four-phonon and isotope scattering but none by electrons, and wave-like tunnelling between branches, on forces from r²SCAN+rVV10", "program": "The DFT code, phono3py 4.13 and FourPhonon 1.3, with our own scripts for the force constants", "known_error": "In our test of r²SCAN near 300 K on 44 crystals that are bonded in three dimensions, it lay typically 13% above single crystals' measured values and 50% above polycrystals', and one in ten was off by a factor of 2. None of those was a metal or a magnet, or held hydrogen."}, "notes": ["The crystal is taken as perfectly ordered, and any mixing of its elements on one kind of site, as in a solid solution, would usually lower the conductivity, and greatly if their masses differ widely.", "The conductivity is a mean over directions, for the perfect lattice as it is at 0 K, whether or not that survives to this temperature.", "The force constants were fitted to the forces in 140 randomly displaced supercells, without the long-range forces of Born charges, which need a gap.", "The strongest bonds set the cubic forces' share, which says little of a loosely held atom.", "The carriers' medians are weighted by the heat that each mode carries, and that of the free path needn't be the product of the other two. These medians follow whichever modes still carry the heat, so more scattering can raise them.", "Branches are counted from the lowest at each wavevector.", "The phonons' mesh has 1,331 wavevectors, and a listed mode's share of the heat is that of all its equivalent wavevectors together. The modes nearest Γ also stand for the longer waves that the mesh misses, so their shares, and those of the lowest frequencies, depend on the mesh. The four-phonon rates are sampled at random, so the lifetime and share of a mode that is scattered mostly that way can be far off.", "Tunnelling between branches is in the conductivity, and is left out of the shares of the heat and of the medians.", "The grains' walls are taken to scatter every phonon. The values by axis within one grain include tunnelling.", "The heat capacity and the diffusivity too are the vibrations' alone.", "The supercells' electrons are smeared by 0.2 eV, which weakens any anomaly that comes from the Fermi surface.", "Wavevectors q are in the reciprocal axes of the conventional cell.", "The values leave out spin–orbit coupling.", "The remaining notes are on the crystal's structure and ground state.", "r²SCAN+rVV10 puts Cu's and Ag's filled d levels too high, so such a compound's gap is typically 0.6 to 1.1 eV too narrow, and can close."], "structure": {"cell": {"a": 6.187, "c": 6.165}, "sites": [["Cu", "2e", 0.5, 0, 0], ["Mg", "1b", 0.5, 0.5, 0.5], ["Sn", "1c", 0, 0, 0.5], ["Te", "4n", 0.2534, 0.2534, 0.2196]], "relaxed_in": "r²SCAN+rVV10", "starting_structure": "a calculated one from the Open Quantum Materials Database"}, "values": {"conductivity_W_per_m_K": 7.0, "conductivity_by_axis_W_per_m_K": {"a": 7.5, "b": 7.5, "c": 6.0}, "isotopically_pure_conductivity_W_per_m_K": 7.1, "conductivity_in_100_nm_grains_W_per_m_K": 3.4, "conductivity_by_axis_within_one_100_nm_grain_W_per_m_K": {"a": 3.7, "b": 3.7, "c": 3.0}, "frequency_below_which_heat_is_carried_in_100_nm_grains_cm-1": {"50%": 43, "90%": 85}, "percent_of_heat_by_the_lowest_three_branches_in_100_nm_grains": 57, "lattice_thermal_diffusivity_mm2_per_s": 5.2, "isochoric_heat_capacity_MJ_per_m3_K": 1.35, "heat_carriers": {"median_free_path_nm": 98, "median_speed_km_per_s": 1.7, "median_lifetime_ps": 52, "percent_of_heat_capacity_that_carries_half_the_heat": 1.3}, "frequency_below_which_heat_is_carried_cm-1": {"50%": 33, "90%": 66}, "percent_of_heat_by_frequency_cm-1": {"0 to 20": 28, "20 to 30": 18, "30 to 40": 22, "40 to 50": 10, "50 to 60": 8, "60 to 70": 5, "70 to 80": 2, "80 to 90": 2, "over 90": 4}, "percent_of_heat_by_branch": {"1": 27, "2": 29, "3": 20, "4": 2, "5": 3, "6": 4, "7 to 24": 16}, "modes_that_carry_the_most_heat": [{"branch": 3, "at": "q = (1/11, 0, 0)", "equivalent_wavevectors": 4, "frequency_cm-1": 17, "speed_km_per_s": 3.4, "lifetime_ps": 210, "percent_of_heat": 3.5}, {"branch": 2, "at": "q = (1/11, 0, 0)", "equivalent_wavevectors": 4, "frequency_cm-1": 11, "speed_km_per_s": 2.1, "lifetime_ps": 470, "percent_of_heat": 3.0}, {"branch": 3, "at": "q = (1/11, 0, 1/11)", "equivalent_wavevectors": 8, "frequency_cm-1": 26, "speed_km_per_s": 3.5, "lifetime_ps": 100, "percent_of_heat": 3.0}, {"branch": 2, "at": "q = (1/11, 0, 1/11)", "equivalent_wavevectors": 8, "frequency_cm-1": 15, "speed_km_per_s": 2.1, "lifetime_ps": 240, "percent_of_heat": 2.6}, {"branch": 1, "at": "q = (1/11, 0, 0)", "equivalent_wavevectors": 4, "frequency_cm-1": 10, "speed_km_per_s": 2.0, "lifetime_ps": 420, "percent_of_heat": 2.5}, {"branch": 3, "at": "q = (0, 0, 1/11)", "equivalent_wavevectors": 2, "frequency_cm-1": 17, "speed_km_per_s": 3.5, "lifetime_ps": 250, "percent_of_heat": 2.1}, {"branch": 1, "at": "q = (1/11, 0, 1/11)", "equivalent_wavevectors": 8, "frequency_cm-1": 10, "speed_km_per_s": 1.4, "lifetime_ps": 420, "percent_of_heat": 2.1}, {"branch": 3, "at": "q = (1/11, 1/11, 1/11)", "equivalent_wavevectors": 8, "frequency_cm-1": 33, "speed_km_per_s": 3.7, "lifetime_ps": 60, "percent_of_heat": 1.8}], "heat_capacity_weighted_anharmonic_linewidth_percent_of_frequency": 1.4, "cubic_forces_at_classical_thermal_displacements_percent_of_harmonic": 23, "four_phonon_percent_of_heat_carrying_phonons_scattering": 20, "tunnelling_percent_of_conductivity": 1}, "ground_state": {"method": "r²SCAN+rVV10", "program": "dft", "energy_above_hull_meV_per_atom": 35, "magnetic_order": "none"}, "notes_on_the_results": {"notes": ["In r²SCAN+rVV10 the crystal has no gap, or one of under 0.1 eV. Heat that electrons carry, which is most of a good metal's, is left out, and so is their scattering of phonons. In our test, InAs, InSb and black phosphorus, whose calculated gaps are under 0.1 eV, came within 13% of their measured conductivities. Cu, TiC and θ-TaN came within 15% of the lattice's part in published calculations that have that scattering, but W was 4 times as high. Al was about 2 to 3.5 times as high as published even without it. TiN, HfN, TaC and NbC, which were checked for their high values, were 4 to 9 times as high as published lattice parts.", "The conductivity would be 27% higher without four-phonon scattering, and 1% lower in the relaxation-time approximation.", "Our own correction for the longest sound waves, which phono3py's mesh samples poorly, gives 11% of the conductivity.", "By the fitted force constants, the lowest optical mode at Γ is 48 cm⁻¹, with 70% of its kinetic energy on Te and 21% on Sn; and the lowest mode of the waves that double the cell, at A, is 31 cm⁻¹, moving the atoms mostly perpendicular to c, with 64% of its kinetic energy on Te and 36% on Cu. Under 40 cm⁻¹ the fit can be off by tens of cm⁻¹, and can hide a weak instability. A mode can be low because its atoms are heavy, so these shares needn't show which atom is held most loosely.", "A separate calculation of its harmonic spectrum, by frozen waves, found no imaginary mode at its own wavevectors."]}, "run_times": {"this_property": ["Drawing of randomly displaced supercells: 1 s on 4 vCPUs (AMD EPYC).", "r²SCAN+rVV10 single point, 144 runs: from 11 s (24 atoms, 24 k-points) to 82 s (40 atoms, 48 k-points) on 16 vCPUs, summing to 66 min.", "phono3py and FourPhonon, phonon Boltzmann transport with three-phonon scattering and randomly sampled four-phonon processes, after a fit of force constants to given forces (8 atoms, 1,331 three-phonon q-points): 2.9 min on 16 vCPUs (AMD EPYC).", "Together these used 18 vCPU-hours."]}}